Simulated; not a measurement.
{"formula": "C11H19NO4", "space_group": "P1", "property": "spin–orbit splittings at the band edges", "method": {"name": "r²SCAN with spin–orbit coupling", "program": "dft", "known_error": "In our tests on 11 semiconductors with no atom heavier than tellurium, r²SCAN's split-off energies were typically 5% under the measured ones (in Carrier and Wei, arXiv:cond-mat/0403409), while its gaps are usually too narrow, and its spin splittings have had only one test against measurement (Sakano et al., arXiv:1205.3005)."}, "notes": ["The bands, and so the gap, were made self-consistent with spin–orbit coupling, with no atom moved.", "Coordinates of k are in the reciprocal axes of the conventional cell.", "The remaining notes are on the crystal's structure and ground state.", "In a crystal of molecules, the gap in r²SCAN+rVV10 was typically 35 to 45% narrower than by G₀W₀ in our tests."], "structure": {"cell": {"a": 5.721, "b": 6.582, "c": 8.276, "alpha": 70.68, "beta": 76.67, "gamma": 84.23}, "sites": [["C", "1a", 0, 0, 0], ["C", "1a", 0.0357, 0.0857, 0.6896], ["C", "1a", 0.0961, 0.2884, 0.1036], ["C", "1a", 0.1862, 0.053, 0.8271], ["C", "1a", 0.248, 0.6389, 0.4091], ["C", "1a", 0.5156, 0.6085, 0.4057], ["C", "1a", 0.6037, 0.3791, 0.4193], ["C", "1a", 0.5743, 0.6797, 0.5484], ["C", "1a", 0.6574, 0.7547, 0.0862], ["C", "1a", 0.8566, 0.9057, 0.779], ["C", "1a", 0.9024, 0.2009, 0.0512], ["H", "1a", 0.0726, 0.8872, 0.1077], ["H", "1a", 0.1386, 0.0786, 0.563], ["H", "1a", 0.153, 0.5543, 0.5419], ["H", "1a", 0.1952, 0.5706, 0.32], ["H", "1a", 0.2902, 0.1927, 0.8077], ["H", "1a", 0.1951, 0.8093, 0.3772], ["H", "1a", 0.3101, 0.9152, 0.8283], ["H", "1a", 0.2926, 0.5333, 0.0374], ["H", "1a", 0.5326, 0.2733, 0.5511], ["H", "1a", 0.4807, 0.5818, 0.6774], ["H", "1a", 0.5408, 0.3239, 0.3268], ["H", "1a", 0.5173, 0.8479, 0.5298], ["H", "1a", 0.6902, 0.9374, 0.7314], ["H", "1a", 0.7995, 0.367, 0.3966], ["H", "1a", 0.767, 0.6657, 0.5434], ["H", "1a", 0.7526, 0.1541, 0.1635], ["H", "1a", 0.8372, 0.3234, 0.9444], ["H", "1a", 0.9345, 0.7516, 0.7656], ["H", "1a", 0.9398, 0.2415, 0.6674], ["O", "1a", 0.1563, 0.4884, 0.0024], ["O", "1a", 0.1935, 0.1863, 0.2231], ["O", "1a", 0.534, 0.6383, 0.0511], ["O", "1a", 0.6568, 0.7591, 0.2465], ["N", "1a", 0.8118, 0.8964, 0.9627]], "relaxed_in": "r²SCAN+rVV10", "starting_structure": "a measured one from the Crystallography Open Database"}, "values": {"r²SCAN_gap_without_the_coupling_eV": 5.05, "r²SCAN_gap_with_the_coupling_eV": 5.05, "valence_top_at": "zone-boundary point k = (0.5, 0.5, 0.5)", "conduction_bottom_at": "zone-boundary point k = (0.5, 0, 0)", "valence_spin_splitting_meV": 0, "valence_spin_splitting_coefficient_α_eV_Å": "under 0.05", "conduction_spin_splitting_meV": 0, "conduction_spin_splitting_coefficient_α_eV_Å": "under 0.05"}, "ground_state": {"method": "r²SCAN+rVV10", "program": "dft", "energy_above_hull_meV_per_atom": 112, "magnetic_order": "none"}, "notes_on_the_results": {"notes": ["Without the coupling, neither edge is a threefold level that lies clear of the other bands, so no split-off energy is given.", "Spins at the valence edge: the band's two branches lie within 1 meV of each other. Near the zone-boundary point k = (0.5, 0.5, 0.5) they have no splitting that is linear in k, or one with a coefficient under 0.05 eV Å.", "Spins at the conduction edge: the band's two branches lie within 1 meV of each other. Near the zone-boundary point k = (0.5, 0, 0) they have no splitting that is linear in k, or one with a coefficient under 0.05 eV Å.", "The remaining notes are on the crystal's structure and ground state.", "Its volume ends 10% smaller than in the measured structure from which it began. The calculation leaves out thermal and zero-point expansion."]}, "run_times": {"this_property": ["r²SCAN single point, 2 runs (35 atoms): 7 s (36 k-points) and 17 s (144 k-points) on 16 vCPUs.", "r²SCAN single point with band energies, 3 runs (35 atoms, 36 k-points): from 8 s (bands at 15 k-points) to 18 s (bands at 155 k-points) on 16 vCPUs (AMD EPYC), summing to 41 s.", "r²SCAN+SOC single point with band energies (35 atoms, 36 k-points, with a search for the band edges over many further k-points): 56 s on 16 vCPUs (AMD EPYC).", "Together these used 32 vCPU-minutes."]}}